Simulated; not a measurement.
{"formula": "Ag7PSe6", "space_group": "P2_13", "property": "band gap", "method": {"name": "HSE06, without phonons or spin–orbit coupling, but for the values that name the coupling", "program": "dft", "known_error": "In our tests on 80 compounds of Cu or Ag, HSE06 missed the measured gap by 0.35 eV on average, and was usually too narrow."}, "structure": {"cell": {"a": 10.831}, "sites": [["Ag", "4a", 0.3432, 0.3432, 0.3432], ["Ag", "12b", 0.0166, 0.2797, 0.0111], ["Ag", "12b", 0.0707, 0.8916, 0.7261], ["P", "4a", 0.747, 0.747, 0.747], ["Se", "4a", 0.2096, 0.2096, 0.2096], ["Se", "4a", 0.4782, 0.4782, 0.4782], ["Se", "4a", 0.867, 0.867, 0.867], ["Se", "12b", 0.1306, 0.1206, 0.8585]], "relaxed_in": "r²SCAN", "starting_structure": "a measured one from the Crystallography Open Database"}, "values": {"band_gap_eV": 1.36, "gap_type": "direct", "valence_top_at": "Γ", "conduction_bottom_at": "Γ", "least_direct_gap_eV": 1.36, "band_gap_with_spin_orbit_eV": 1.31}, "ground_state": {"method": "r²SCAN", "program": "dft", "energy_above_hull_meV_per_atom": 0, "band_gap_eV": 0.84, "magnetic_order": "none"}, "notes_on_the_results": {"notes": ["The gap with spin–orbit coupling is HSE06's, less the 0.05 eV that the coupling takes from the gap in r²SCAN on this structure."]}, "run_times": {"this_property": ["HSE06 single point with band energies (56 atoms, 4 k-points, bands at 1 k-point): 33 s on 32 vCPUs (AMD EPYC).", "r²SCAN+SOC single point with band energies (56 atoms, 3×3×3 k-mesh, with a search for the band edges over many further k-points): 16 min on 16 vCPUs (AMD EPYC).", "Together these used 4.7 vCPU-hours.", "Of these, the runs added for a study of the band edges with spin–orbit coupling (methods run: r²SCAN+SOC) used 4.4 vCPU-hours.", "A calculation may also rest on runs that weren't added for it."]}}